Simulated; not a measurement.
{"formula": "CaNi2O4", "space_group": "Pbcm", "property": "Bader charges", "method": {"name": "r²SCAN+U (U = 2.4 eV on Ni), with Bader's analysis of the density", "program": "our DFT code", "known_error": "In our tests on over 100 crystals, our DFT code's and VASP's mean charges of an element differed by 0.01 e in the median, and by about 0.3 e at most, in perchlorates, where our DFT code's match a calculation with all the electrons."}, "notes": ["Sites are numbered by element in the order of the structure's list, and are given only where an element's atoms differ by 0.05 e or more.", "A Bader charge is not an oxidation state: in a salt it's usually smaller, and in an alloy it also counts how the atoms share the space.", "Our own script averages the atoms' charges, and gives any maximum of the density on a bond between two like atoms of a non-metal or metalloid to those atoms.", "The remaining notes are on the crystal's structure and ground state.", "In our tests on oxides, the gap in r²SCAN with a U missed measured ones by 0.5 eV on average, and was about as often too wide as too narrow.", "r²SCAN+U can choose the wrong magnetic order, or give one to a crystal that really has none."], "caution": "The crystal's structure or ground state is in some doubt; see the notes after the results.", "structure": {"cell": {"a": 3.079, "b": 9.678, "c": 9.485}, "sites": [["Ca", "4d", 0.2094, 0.1465, 0.25], ["Ni", "8e", 0.269, 0.6091, 0.5691], ["O", "4c", 0.1241, 0.25, 0], ["O", "4d", 0.2899, 0.8139, 0.25], ["O", "8e", 0.2793, 0.5205, 0.1063]], "relaxed_in": "r²SCAN+U (U = 2.4 eV on Ni)", "starting_structure": "a calculated one from the Materials Project"}, "values": {"mean_charges_e": {"Ca": 1.57, "Ni": 1.43, "O": -1.11}, "charges_of_unlike_sites_e": {"O1": -1.13, "O2": -1.14, "O3": -1.08}, "mean_basin_volumes_Å3": {"Ca": 10.4, "Ni": 8.0, "O": 11.1}}, "ground_state": {"method": "r²SCAN+U", "program": "our DFT code", "energy_above_hull_meV_per_atom": 29, "magnetic_order": "ferromagnetic"}, "notes_on_the_results": {"notes": ["The remaining notes are on the crystal's structure and ground state.", "Another structure of this formula, one from the Materials Project in space group Pnma, lies 19 meV per atom below the crystal."]}, "run_times": {"this_property": ["Our DFT code, r²SCAN+U single point with Bader charges (28 atoms, 128 k-points, spin-polarised): 80 s on 16 vCPUs (AMD EPYC)."]}}